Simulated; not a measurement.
{"formula": "LaGaSi", "space_group": "Pmma", "property": "relaxed structure and formation energy", "method": {"name": "r²SCAN", "program": "dft", "known_error": "On alloys and other crystals with few anions or none in our tests, it missed measured formation enthalpies by 0.05 eV per atom and volumes by 1.5% on average. Its competing phases and elements may have used any of our builds. Put on one zero, their energies agreed within 0.13 meV per atom in nine of ten, but about one magnetic run in fifty ended in another state."}, "notes": ["A learned potential took the relaxation's first steps, and DFT finished it. No distortion of lower symmetry was looked for, except any that an order of spins or orbitals brings, so the crystal may be unstable against one.", "The hull is built from a list of measured and predicted phases of these elements, in the same method. Most of those were relaxed by a learned potential and then loosely by DFT, which in a few left the potential's cell as it was.", "The states at the Fermi level are averaged over about 0.1 eV.", "The formation energy is relative to double hcp La, α-Ga and diamond Si."], "structure": {"cell": {"a": 4.241, "b": 4.457, "c": 7.159}, "sites": [["La", "2e", 0.25, 0, 0.2416], ["Ga", "2f", 0.25, 0.5, 0.584], ["Si", "2f", 0.25, 0.5, 0.9225]], "relaxed_in": "r²SCAN", "before_relaxation": {"source": "a calculated one from the Alexandria database", "space_group": "Pmma", "cell": {"a": 4.29, "b": 4.387, "c": 7.211}, "sites": [["La", "2e", 0.25, 0, 0.2396], ["Ga", "2f", 0.25, 0.5, 0.5846], ["Si", "2f", 0.25, 0.5, 0.9234]]}}, "values": {"formation_energy_eV_per_atom": -0.797, "energy_above_hull_meV_per_atom": 13, "cohesive_energy_eV_per_atom": 4.61, "band_gap_eV": 0.0, "states_at_fermi_level_per_eV_per_atom": 0.24, "unenhanced_sommerfeld_coefficient_mJ_per_K2_per_mol_of_atoms": 0.57, "density_g_per_cm3": 5.81, "volume_Å3_per_atom": 22.55, "magnetic_order": "none", "dimensions_of_bonding": 3, "is_polar": false, "nearest_neighbours_Å": {"Si–Si": 2.39, "Ga–Si": 2.42, "La–Si": 3.19}, "neighbours": {"La": "6 Si (2 at 3.19 and 4 at 3.29 Å) and 6 Ga (2 at 3.31 and 4 at 3.32 Å)", "Ga": "1 Si at 2.42 Å, 2 Ga at 2.44 Å and 6 La (2 at 3.31 and 4 at 3.32 Å)", "Si": "2 Si at 2.39 Å, 1 Ga at 2.42 Å and 6 La (2 at 3.19 and 4 at 3.29 Å)"}, "lowest_mixture_of_other_formulas": [{"formula": "La3Ga4Si2", "space_group": "C2/m", "share_of_atoms": 0.75, "formation_energy_eV_per_atom": -0.827, "structure_is_from": "Alexandria"}, {"formula": "LaSi2", "space_group": "I4_1/amd", "share_of_atoms": 0.25, "formation_energy_eV_per_atom": -0.705, "structure_is_from": "the Materials Project"}], "energy_above_that_mixture_meV_per_atom": -1}, "notes_on_the_results": {"notes": ["The crystal lies 13 meV per atom above another structure of this formula, one from the Materials Project in space group I4_1md. That structure has a formation energy of −0.810 eV per atom and 22.4 Å³ per atom, and is listed with 6 atoms in its primitive cell. On its own mesh of k-points, that structure's gap is zero in r²SCAN.", "No lower state came from starting with parallel spins.", "Its electrons could fill whole bands, but these overlap the next by at least 0.74 eV."]}, "run_times": {"relaxation_and_ground_state": ["The learned potential PET-MAD, first guess at the structure, which DFT may not use (6 atoms): 12 s on 4 vCPUs (AMD EPYC).", "r²SCAN single point, 5 runs (6 atoms): from 7 s (240 k-points, light settings) to 24 s (240 k-points, spin-polarised, light settings) on 4 vCPUs, summing to 74 s.", "r²SCAN relaxation (6 atoms, 280 k-points, 5 steps): 22 s on 4 vCPUs (Intel Xeon).", "r²SCAN relaxation (6 atoms, 640 k-points, 4 steps): 6 s on 16 vCPUs (AMD EPYC).", "r²SCAN single point with band energies, 2 runs (6 atoms, 336 k-points): 9 s (bands at 290 k-points) and 11 s (bands at 869 k-points) on 16 vCPUs (AMD EPYC).", "r²SCAN single point with band energies, 2 runs (6 atoms, 336 k-points): 10 s (bands at 42 k-points) and 19 s (bands at 32 k-points) on 4 vCPUs.", "Together these used 16 vCPU-minutes."]}}